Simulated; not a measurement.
{"material": "amorphous LaScO₃", "nominal_atomic_percent": {"La": 20.0, "O": 60.0, "Sc": 20.0}, "how_its_cells_were_made": "The learned potential PET-MAD-S 1.6 cooled 6 melts of about 100 atoms (starting temperature 3600 to 4000 K) at 80 to 88 K/ps, with its pressure corrected to DFT's, to 45% of their starting temperature, and then to 300 K in a few ps. VASP, in r²SCAN+rVV10 without spin, then relaxed each glass's atoms and volume at 0 K. Springs kept the hot anions from pairing. So fast a quench leaves more disorder than a real glass has, and the composition may really crystallise or unmix.", "cells": 6, "density": {"method": "The volume that VASP's r²SCAN+rVV10 gave after the learned potential's quench.", "known_error": "It was 4% from the measured density (root mean square) in 45 oxide glasses and dense films.", "g_per_cm3": 5.29}, "thermal_conductivity": {"method": "Calculated by the harmonic theory of Allen and Feldman, in r²SCAN+rVV10 without spin, by our plane-wave PAW DFT code. That relaxed each cell's atoms again at its volume, to 0.003 eV/Å, and found its force constants by perturbation theory, at 500 eV and Γ. They were interpolated to 4×4×4 wavevectors, with the long-ranged forces of the Born charges. A mode's diffusivity sums its couplings to the others by the heat flux, and we gave that sum's delta function a Gaussian's standard deviation of 0.99 to 1 meV, which is four spacings of the lower half of the modes. The modes have Bose–Einstein statistics, and the structure is frozen at every temperature. Anharmonicity, the long free paths of sound waves, any electrons' heat and a film's interfaces are left out.", "known_error": "It usually reads low, and it failed its check on films. For about 55 bulk oxide glasses at room temperature, it gave a median 0.8 of the measured value, and 0.65 to 1.1 for eight in ten. About a quarter of those were measured as diffusivities, which we multiplied by our own heat capacities. For 19 oxide and nitride films the median was 0.8 too, but that range was 0.5 to 1.6, and it predicted the changes between one laboratory's films no better than assuming none. In–Zn and In–Ga–Zn oxides read 0.45 to 0.75, and no oxide of Hf or Zr could be checked. Other temperatures are nearly unchecked, and the cold values can be much lower still, as Si₃N₄'s was at 100 K.", "numerical_tests": "In tests on three to fourteen oxide cells each, other k-points, a higher cutoff or HSE06 moved the value at 300 K by under 2%. Twice the atoms moved Al₂O₃'s by 2%, and SiO₂'s by −1 ± 8%. VASP's force constants, with our own sum, agreed within 3% in two cells.", "cautions": ["Some of these results are doubtful; see the notes after them."], "at_300_k_w_per_m_k": 0.843, "its_standard_error_over_the_cells": 0.009, "by_cell_at_300_k_w_per_m_k": {"1": 0.812, "2": 0.84, "3": 0.874, "4": 0.848, "5": 0.862, "6": 0.825}, "thermal_diffusivity_at_300_k_mm2_per_s": 0.365, "by_temperature_w_per_m_k": {"100 K": 0.428, "150 K": 0.598, "200 K": 0.714, "250 K": 0.792, "300 K": 0.843, "400 K": 0.904, "500 K": 0.936, "600 K": 0.955}, "notes_on_the_results": {"cautions": ["In cells 2 and 4, some interpolated modes away from Γ are imaginary, and are left out."]}}, "minimum_thermal_conductivity": {"method": "Cahill and Pohl's formula, for comparison, with the speeds of sound from Voigt's averages of VASP's r²SCAN+rVV10 elastic constants. For those a learned potential proposed how the ions follow a strain.", "known_error": "For about 75 oxides and nitrides, the value at 300 K was a median 1.0 times the measured one, and 0.7 to 1.6 for eight in ten. Such cells' Young's moduli average about a fifth under the measured ones, so the speeds are probably a tenth low.", "longitudinal_and_transverse_speeds_km_per_s": [5.05, 2.52], "at_300_k_w_per_m_k": 0.85, "at_high_temperature_w_per_m_k": 0.94}, "thermodynamics": {"method": "Our harmonic sums over the same r²SCAN+rVV10 modes of our DFT code, at constant volume.", "known_error": "They weren't checked against measurements. They leave out anharmonicity, expansion, the glass transition and the configurational entropy.", "heat_capacity_j_per_g_k": {"100 K": 0.191, "150 K": 0.288, "200 K": 0.357, "250 K": 0.404, "300 K": 0.437, "400 K": 0.475, "500 K": 0.496, "600 K": 0.508}, "vibrational_entropy_at_300_k_j_per_k_and_mole_of_atoms": 22.3, "zero_point_energy_mev_per_atom": 57.8}, "vibrations": {"method": "Our sums over the same harmonic r²SCAN+rVV10 modes and Allen–Feldman diffusivities of our DFT code, with the cells pooled. A participation ratio is 1 where all atoms share a mode's energy equally.", "known_error": "They weren't checked against measurements. In four cells of various glasses, VASP's wavenumbers agreed within about 5 cm⁻¹ (root mean square). So small a cell describes the lowest band poorly, and overstates a localised mode's participation ratio.", "columns": ["per cent of the modes", "their mean diffusivity in mm²/s", "per cent of the conductivity at 300 K", "their mean participation ratio at Γ", "per cent of the infrared intensity at Γ, by the Born charges of every cell"], "by_wavenumber_per_cm": {"0 to 50": [2.2, 0.881, 6.4, 0.15, 0.3], "50 to 100": [8.6, 0.506, 14.5, 0.2, 1.5], "100 to 150": [10.0, 0.415, 13.6, 0.27, 3.6], "150 to 200": [9.1, 0.356, 10.3, 0.4, 7.9], "200 to 250": [9.7, 0.327, 9.7, 0.43, 10.4], "250 to 300": [10.3, 0.343, 10.3, 0.42, 13.1], "300 to 350": [10.7, 0.34, 10.1, 0.4, 17.6], "350 to 400": [9.9, 0.326, 8.4, 0.41, 16.7], "400 to 450": [8.4, 0.292, 5.9, 0.38, 12.2], "450 to 500": [6.2, 0.262, 3.6, 0.35, 8.3], "500 to 550": [4.5, 0.286, 2.6, 0.35, 3.4], "550 to 600": [4.3, 0.284, 2.2, 0.34, 2.0], "600 to 650": [3.5, 0.266, 1.6, 0.26, 1.6], "650 to 700": [2.2, 0.198, 0.7, 0.12, 1.1], "700 to 750": [0.4, 0.086, 0.0, 0.04, 0.3]}}, "dielectric_response": {"method": "Perturbation theory in r²SCAN+rVV10 by our DFT code, on a shifted 2×2×2 mesh, with the ions' part from the harmonic modes at Γ. One soft mode can dominate that part in a cell, so these are medians over every cell.", "known_error": "These weren't themselves checked against measurements. In 356 oxide cells both constants were a median 2% above those of a method in VASP, whose static constant erred by about 25% against measured oxides. That one was 1.6 to 1.8 times too high for five of nine films with much La or Zr, and only 0.4 to 0.6 of the four highest measured constants, those of Nb₂O₅, SrTa₂O₆, LaLuO₃ and a bismuth borate.", "electronic_dielectric_constant": 4.34, "static_dielectric_constant": 24.9, "mean_born_charges_e": {"La": 4.12, "O": -2.58, "Sc": 3.63}}, "run_times": ["r²SCAN+rVV10 relaxation, perturbation theory with a field and Allen–Feldman sums in our DFT code, 6 runs (100 atoms): 591 to 766 s each on 16 vCPUs (AMD EPYC)."]}